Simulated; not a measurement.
{"formula": "CsRbGd2S4", "space_group": "P-6m2", "property": "effective masses", "method": {"name": "r²SCAN+rVV10 without spin–orbit coupling or phonons, as the bare bands' conductivity masses, averaged over each edge's carriers at 300 K", "program": "The DFT code and BoltzTraP2 26.3.1", "known_error": "We have no test on magnets, whose masses depend strongly on the functional."}, "notes": ["A carrier's mass is the harmonic mean over directions.", "The distance to the next band is the least at one k-point, among the states within 0.1 eV of the edge.", "The masses are averaged over magnetic domains.", "Spin–orbit coupling on its heavy atoms can change the masses markedly.", "The moments are held in their order, which a real crystal may have lost at 300 K. Another order, even of nearly the same energy, can halve or double a heavy mass.", "The remaining notes are on the crystal's structure and ground state.", "The gap in r²SCAN+rVV10 is typically 20 to 30% too narrow, by our tests.", "r²SCAN+rVV10 can choose the wrong magnetic order, or give one to a crystal that really has none."], "values": {"electron_mass_mₑ": 0.61, "electron_masses_by_direction_mₑ": {"in the ab plane": 0.57, "along c": 0.7}, "electron_density_of_states_mass_mₑ": 1.1, "effective_density_of_conduction_states_at_300_K_per_cm3": 2.7e+19, "distance_to_the_next_conduction_band_of_its_spin_eV": 0.0, "hole_mass_mₑ": 1.3, "hole_masses_by_direction_mₑ": {"in the ab plane": 0.91, "along c": 21}, "hole_density_of_states_mass_mₑ": 3.7, "effective_density_of_valence_states_at_300_K_per_cm3": 1.8e+20, "distance_to_the_next_valence_band_of_its_spin_eV": 0.0}, "structure": {"cell": {"a": 4.094, "c": 15.633}, "sites": [["Cs", "1a", 0, 0, 0], ["Rb", "1d", "1/3", "2/3", 0.5], ["Gd", "2i", "2/3", "1/3", 0.2566], ["S", "2g", 0, 0, 0.3516], ["S", "2h", "1/3", "2/3", 0.1616]], "relaxed_in": "r²SCAN+rVV10", "starting_structure": "a calculated one from the Open Quantum Materials Database"}, "ground_state": {"method": "r²SCAN+rVV10", "program": "dft", "energy_above_hull_meV_per_atom": 0, "magnetic_order": "antiferromagnetic"}, "notes_on_the_results": {"notes": ["The magnetic cell is twice as large as the crystal's primitive cell. That folds the bands, so the next band can be the same one, brought from another wavevector."]}, "run_times": {"this_property": ["r²SCAN+rVV10 single point with band energies, 6 runs (16 atoms, 200 k-points, spin-polarised): from 35 s (bands at 32 k-points) to 3.1 min (bands at 320 k-points) on 16 vCPUs (Intel Xeon), summing to 11 min.", "BoltzTraP2, band interpolation and Boltzmann transport (16 atoms, 24 bands, 660 irreducible k-points): 13 s on 4 vCPUs (AMD EPYC).", "Together these used 3.1 vCPU-hours."]}}